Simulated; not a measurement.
{"formula": "Cr2GaC", "space_group": "P6_3/mmc", "property": "relaxed structure and ground state", "method": {"name": "rev-vdW-DF2", "program": "VASP 6.6.1", "in_general": "The crystal is relaxed with density functional theory in VASP, a plane-wave PAW code, using rev-vdW-DF2, a nonlocal van der Waals functional, with spin. DFT starts from a learned potential's guess (PET-MAD or PET-OMat) where that lies near the starting structure, and from the starting structure too where the guess goes far. A few collinear magnetic orders are tried wherever a moment survives, and the relaxation keeps the starting symmetry unless such an order lowers it. All this is at 0 K, for perfectly ordered crystals, without zero-point energy, spin–orbit coupling or a Hubbard U. VASP gives the energies, forces and stresses, and our own optimiser moves the atoms and the cell, with the stress corrected for the finite cutoff.", "caveats": ["This functional's exchange is a GGA's, which makes a magnetic insulator's gap far too narrow, or closes it. In our test rev-vdW-DF2 gave NiCl₂ 1.0 eV, where HSE06 gave 4.2."]}, "notes": ["This functional's exchange is a GGA's, which makes a magnetic insulator's gap far too narrow, or closes it. In our test rev-vdW-DF2 gave NiCl₂ 1.0 eV, where HSE06 gave 4.2."], "values": {"volume_Å3_per_atom": 11.04, "density_g_per_cm3": 6.99, "formation_energy_eV_per_atom": -0.165, "band_gap_eV": 0.0, "magnetic_order": "antiferromagnetic", "net_spin_moment_μB_per_formula_unit": 0.0, "largest_atomic_spin_moment_μB": 0.49}, "structure": {"cell": {"a": 2.864, "c": 12.425}, "sites": [["Cr", "4f", "1/3", "2/3", 0.585], ["Ga", "2c", "1/3", "2/3", 0.25], ["C", "2a", 0, 0, 0]], "relaxed_in": "rev-vdW-DF2", "starting_structure": "a calculated one from the Materials Project", "before_relaxation": {"space_group": "P6_3/mmc", "cell": {"a": 2.843, "c": 12.421}, "sites": [["Cr", "4f", "1/3", "2/3", 0.5855], ["Ga", "2c", "1/3", "2/3", 0.25], ["C", "2a", 0, 0, 0]]}}, "notes_on_the_results": {"notes": ["Relaxed Cr₂GaC: space group P6_3/mmc, 8 atoms in the primitive cell, 11.04 Å³ per atom, 6.99 g/cm³", "Neighbours: Cr has 3 C at 1.96 Å, 3 Ga at 2.63 Å and 9 Cr (3 at 2.68 and 6 at 2.86 Å). Ga has 6 Cr at 2.63 Å and 6 Ga at 2.86 Å [anticuboctahedron]. C has 6 Cr at 1.96 Å [CCr₆ octahedron, angles 86 to 94°].", "Formation energy: −0.165 eV per atom, from antiferromagnetic bcc Cr (space group Im-3m), α-Ga (space group Cmce) and graphite (space group P6_3/mmc).", "Magnetism: undecided, since the lowest states are too close to rank with confidence. The results here are for one of them, which is antiferromagnetic, with no net moment. Spins are opposed in 2/3 of the Cr–Cr pairs at 2.68 Å and in 2/3 at 2.86 Å. The spins form alternating (110) layers, 1.4 Å apart. The moments within atomic spheres, whose radii are about 0.4 of each atom's shortest bond and so grow with it, are Cr ±0.49 μB. DFT often gives a metal weak moments that the real one lacks, so these may not be real.", "This is the lowest state found from 16 collinear starts. On the structure relaxed from parallel spins, rougher runs with fewer k-points give the states these energies in meV per Cr, by the share of Cr–Cr pairs that are opposed: this order (2/3 at 2.68 Å), −3.2; no moments, 0. With each relaxed and with the full k-points, this state lies 3.8 meV per Cr below the state without moments.", "Band gap (rev-vdW-DF2): none, so it is a metal. The density of states at the Fermi level, averaged over about 0.1 eV, is 0.73 per eV per atom."]}, "run_times": {"this_calculation": ["VASP, rev-vdW-DF2 single point, 15 runs (8 atoms): from 41 s (432 k-points, light settings) to 4.3 min (363 k-points, spin-polarised, light settings) on 16 vCPUs, summing to 24 min.", "VASP, rev-vdW-DF2 single point, 7 runs (16 atoms, spin-polarised): from 3.0 min (216 k-points, light settings) to 7.9 min (392 k-points) on 32 vCPUs, summing to 37 min.", "The learned potential PET-OMat, finite-difference Hessian to precondition DFT's relaxation, 9 runs: from 13 s (8 atoms) to 17 s (16 atoms) on 4 vCPUs (AMD EPYC), summing to 2.4 min.", "VASP, rev-vdW-DF2 relaxation, 5 runs (8 atoms): from 98 s (300 k-points, 3 steps) to 9.5 min (300 k-points, spin-polarised, 6 steps) on 16 vCPUs, summing to 26 min.", "VASP, rev-vdW-DF2 relaxation, 4 runs (16 atoms, spin-polarised): from 7.3 min (108 k-points, 3 steps) to 34 min (100 k-points, 6 steps) on 32 vCPUs, summing to 71 min.", "VASP, rev-vdW-DF2 single point with band energies (16 atoms, 294 k-points, bands at 149 k-points, spin-polarised): 16 min on 32 vCPUs (AMD EPYC).", "Together these used 80 vCPU-hours."]}}